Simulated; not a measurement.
{"formula": "MgCd3O4", "space_group": "P-43m", "property": "point defect", "of": {"defect": "interstitial H"}, "method": {"name": "DD-RSH-CAM supercell at one k-point, with the atoms held where r²SCAN left them after a search in PBEsol, and corrected for its size", "program": "VASP 6.6.1, with our DFT code for the band gap and the permittivities, and pydefect 0.10.1 for the correction", "known_error": "Hydrogen's levels were 0.13 eV from measured ones on average in eight semiconductors."}, "notes": ["Charges from +1 to −1 were calculated, in a supercell of 64 atoms whose images lie 9.9 Å apart. There, at one mean-value k-point, away from Γ, VASP relaxed ten defect structures with PBEsol, and then, with r²SCAN, the best at each charge that the defect held. A relaxation stops, often at its first step in the second functional, once it is predicted to gain under 4 meV more in the first or 8 meV in the second, and that gain is counted. One that runs out of steps may have up to 50 meV left. The size correction (after Kumagai and Oba) uses a static permittivity of 9.4.", "Only its likeliest places were calculated, so a lower one may have been missed. Only the nearest neighbours are listed, so longer bonds may be left out.", "The remaining notes are on the crystal's structure and ground state.", "The gap of an oxide of Zn, Cd, In or tetravalent Sn in r²SCAN is often half the real one."], "caution": "Some of these results are doubtful; see the notes after them.", "structure": {"cell": {"a": 4.938}, "sites": [["Mg", "1a", 0, 0, 0], ["Cd", "3c", 0, 0.5, 0.5], ["O", "4e", 0.2315, 0.2315, 0.2315]], "relaxed_in": "r²SCAN", "starting_structure": "a calculated one from the Alexandria database"}, "values": {"host_band_gap_eV": 2.77, "stable_charges": [1, 0], "transition_levels": [{"charges": "+1/0", "above_valence_band_eV": 2.74, "below_conduction_band_eV": 0.03, "kind": "shallow donor"}]}, "ground_state": {"method": "r²SCAN", "program": "our DFT code", "energy_above_hull_meV_per_atom": 110, "magnetic_order": "none"}, "notes_on_the_results": {"notes": ["VASP then ran DD-RSH-CAM on two of the defect's structures and on the perfect cell, with the atoms held. Those are the states that were stable in r²SCAN or might become so, and the hybrid hasn't tested any other charge. The valence-band top is the perfect cell's highest level, moved by r²SCAN's step from its k-point to the true top, and the gap of 2.8 eV is DD-RSH-CAM's by our DFT code. DD-RSH-CAM's share of exact exchange falls from 100% at short range to 21% at long range, which is the inverse of the crystal's electronic permittivity, and is half way between at 0.4 Å.", "As the Fermi level rises through the gap, the defect's charge goes from +1 to 0. (+1/0) is shallow: no deeper state of its electron was found, and a hydrogen-like model with a calculated band mass of 0.19 free-electron masses binds it by roughly 0.029 eV. No negative state was found to be stable in the gap.", "Counting from the valence-band top, the study from r²SCAN's energies, in HSE06's gap of 1.8 eV, has (+1/0) shallow, about 0.029 eV from the conduction-band bottom by a hydrogen-like model.", "At a charge of +1, it has 1 O at 0.98 Å.", "In DD-RSH-CAM some of the charge is in a band at a charge of 0, so that state is left out.", "These further numbers aren't settled. A state at a charge of 0 isn't counted, since some of the charge is in a band. If it is counted, then by DD-RSH-CAM's own states, at +1 and 0, (+1/0) lies 0.19 eV inside the conduction band. The energy of so spread an electron depends on the cell. At its one k-point, the perfect crystal's lowest empty level lies 0.82 eV above the conduction-band bottom, and the electron gains up to 0.37 eV by exchange with itself.", "A shallow level's depth isn't the hybrid's own, since the model takes its mass and permittivity from the study in r²SCAN. In our tests on nine oxides of Zn, Cd or main-group metals, DD-RSH-CAM's gap was always wider than the measured one, by 0.7 eV on average. So this gap may be too wide, and levels may lie nearer one edge or both than is given.", "The remaining notes are on the crystal's structure and ground state.", "Another structure of this formula, one built by analogy with a form of CaCd₃O₄, in space group Cmmm, lies 49 meV per atom below the crystal."]}, "run_times": {"this_property": ["Our DFT code, r²SCAN DFPT permittivity and Born charges with their ground state (8 atoms, 256 k-points, further k-points of its own for the field's response): 63 s on 4 vCPUs (AMD EPYC).", "Our DFT code, RPA@r²SCAN dielectric matrix at one q-point with its ground state (8 atoms, 4 k-points, 1,081 empty bands, 150 eV screening cutoff): 8 s on 16 vCPUs (AMD EPYC).", "Our DFT code, DD-RSH-CAM single point (8 atoms, 128 k-points): 19 s on 16 vCPUs (AMD EPYC).", "Our DFT code, DD-RSH-CAM's screened stand-in single point with band energies (8 atoms, 128 k-points, bands at 1 k-point): 29 s on 16 vCPUs (AMD EPYC).", "Our DFT code, r²SCAN single point (8 atoms, 5×5×5 k-mesh): 4 s on 4 vCPUs (AMD EPYC 9R45).", "Our DFT code, HSE06 single point (8 atoms, 128 k-points): 15 s on 16 vCPUs (AMD EPYC).", "Our DFT code, HSE06 single point with band energies (8 atoms, 128 k-points, bands at 1 k-point): 24 s on 16 vCPUs (AMD EPYC).", "Our DFT code, r²SCAN single point with band energies (8 atoms, 256 k-points, bands at 4 k-points): 8 s on 4 vCPUs (AMD EPYC).", "Our DFT code, r²SCAN DFPT Γ-point phonons, permittivity and Born charges with their ground state (8 atoms, 256 k-points, further k-points of its own for the field's response): 47 s on 16 vCPUs (AMD EPYC).", "pydefect, finite-size charge corrections, 11 runs: 2 to 3 s each on 4 vCPUs, summing to 23 s.", "Its runs, timed or not, include those on the perfect crystal, and the semilocal search for the defect's structures."]}}